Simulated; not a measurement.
{"formula": "Ba3PdAs", "space_group": "P2_1/c", "property": "electric field gradients and quadrupole couplings", "method": {"name": "r²SCAN+rVV10", "program": "dft", "known_error": "In our tests on 74 crystals, none a known magnet or with a U, 83 quadrupole couplings lay typically 10% from the measured ones, but small ones can be far off, and in four salts with nearly degenerate d orbitals Fe's Mössbauer splittings were mostly 1.6 to 3 times too large."}, "notes": ["The gradients are for atoms at rest. Vzz is the tensor's principal value of largest size. A coupling is the size of eQVzz/h, for the isotope's tabulated quadrupole moment Q (Stone, IAEA, INDC(NDS)-0833, 2021). A site's number counts its element's sites in the structure's order.", "The gradients are those of the magnetic state, whose order, uneven filling of the orbitals or slight distortion can give a site a gradient or an asymmetry that the structure's symmetry forbids. Where it makes a site's atoms differ, the largest is given. An NQR line leaves out the hyperfine field of that order, which would split it."], "caution": "Some of these results are doubtful; see the notes after them.", "values": {"sites": {"Ba1": {"Vzz_1e21_V_per_m2": -5.52, "asymmetry": 0.89, "isotope": "137Ba", "quadrupole_coupling_size_MHz": 31.5, "highest_NQR_line_MHz": 17.7}, "Ba2": {"Vzz_1e21_V_per_m2": 6.49, "asymmetry": 0.88, "isotope": "137Ba", "quadrupole_coupling_size_MHz": 37.1, "highest_NQR_line_MHz": 20.8}, "Ba3": {"Vzz_1e21_V_per_m2": -7.27, "asymmetry": 0.5, "isotope": "137Ba", "quadrupole_coupling_size_MHz": 41.5, "highest_NQR_line_MHz": 21.6}, "Pd": {"Vzz_1e21_V_per_m2": null}, "As": {"Vzz_1e21_V_per_m2": 2.33, "asymmetry": 0.74, "Vzz_axis": "towards a neighbouring Ba", "isotope": "75As", "quadrupole_coupling_size_MHz": 17.5, "highest_NQR_line_MHz": 9.53}}}, "structure": {"cell": {"a": 9.612, "b": 8.475, "c": 8.983, "beta": 98.77}, "sites": [["Ba", "4e", 0.07, 0.0026, 0.2097], ["Ba", "4e", 0.2896, 0.1304, 0.5939], ["Ba", "4e", 0.3707, 0.7029, 0.4818], ["Pd", "4e", 0.0518, 0.6658, 0.0159], ["As", "4e", 0.4181, 0.0531, 0.2698]], "relaxed_in": "r²SCAN+rVV10", "starting_structure": "a calculated one from the Alexandria database"}, "ground_state": {"method": "r²SCAN+rVV10", "program": "dft", "energy_above_hull_meV_per_atom": 39, "magnetic_order": "ferromagnetic", "kind_of_order_is_decided_in_this_method": false}, "notes_on_the_results": {"notes": ["In 10²¹ V/m², Vzz comes out as −5.98 (asymmetry 0.44) at Pd. That isn't given as a value, since it's what is left of large parts that cancel, on which our codes have disagreed.", "By Löwdin's projections, As's p orbital along the axis of Vzz holds 1.31 electrons, and the two across it 1.33 each on average. These counts move charge from anions to cations, so they compare only between sites with like neighbours, and to about 0.03 electron. In our tests an imbalance of under 0.2 electron followed the gradient poorly.", "At Ba1, Ba2 and Ba3, a coarser mesh of k-points may change the gradient by up to a quarter, or by 0.04 × 10²¹ V/m² where it is small.", "Where the asymmetry is near 1, Vzz's sign and axis say little.", "The remaining notes are on the crystal's structure and ground state.", "The magnetic order is undecided, since a rougher run with opposed spins, which are slight within the atomic spheres, ended near or below parallel spins and wasn't followed up. DFT often gives a metal weak moments that the real one lacks, so this one's may not be real."]}, "run_times": {"this_property": ["r²SCAN+rVV10 single point with electric field gradients, 2 runs (20 atoms, spin-polarised): 5.4 min (120 k-points) and 6.5 min (280 k-points) on 16 vCPUs (Intel Xeon).", "r²SCAN+rVV10 single point (20 atoms, 120 k-points, spin-polarised): 6.2 min on 16 vCPUs (Intel Xeon).", "Together these used 4.8 vCPU-hours."]}}